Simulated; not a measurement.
{"formula": "Sc2RuP", "space_group": "Amm2", "property": "relaxed structure and formation energy", "method": {"name": "r²SCAN", "program": "dft", "known_error": "On compounds other than oxides and halides in our tests, it missed measured formation enthalpies by 0.06 eV per atom and volumes by 1.6% on average. Its competing phases and elements may have used any of our builds. Put on one zero, their energies agreed within 0.13 meV per atom in nine of ten, but about one magnetic run in fifty ended in another state."}, "notes": ["The hull is built from a list of measured and predicted phases of these elements, in the same method. Most of those were relaxed by a learned potential and then loosely by DFT, which in a few left the potential's cell as it was.", "In our tests the cohesive energies of 22 transition metals missed by 0.4 eV per atom on average, and a compound carries its elements' errors in proportion.", "The states at the Fermi level are averaged over about 0.1 eV.", "A label such as Sc1 counts that element's sites, in the structure's order.", "The formation energy is relative to hcp Sc (ferromagnetic in r²SCAN, unlike the real metal; the moments lower that metal by about 40 meV per Sc atom), hcp Ru and black P (measured enthalpies usually start from red P or else from white P, which lies higher).", "Our list of phases has no other structure of this formula, so none was compared."], "values": {"formation_energy_eV_per_atom": -1.005, "energy_above_hull_meV_per_atom": 121, "cohesive_energy_eV_per_atom": 5.44, "band_gap_eV": 0.0, "states_at_fermi_level_per_eV_per_atom": 0.55, "unenhanced_sommerfeld_coefficient_mJ_per_K2_per_mol_of_atoms": 1.31, "density_g_per_cm3": 5.26, "volume_Å3_per_atom": 17.52, "magnetic_order": "none", "dimensions_of_bonding": 3, "is_polar": true, "nearest_neighbours_Å": {"Ru–P": 2.43, "Sc–P": 2.73, "Sc–Ru": 2.73}, "neighbours": {"Sc1": "4 P at 2.73 Å, 3 Ru (1 at 2.82 and 2 at 2.84 Å) and 6 Sc (2 at 3.38 and 4 at 3.43 Å)", "Sc2": "4 Ru at 2.73 Å, 3 P (1 at 2.80 and 2 at 2.86 Å) and 6 Sc (2 at 3.38 and 4 at 3.43 Å)", "Ru": "2 P at 2.43 Å (103° apart) and 7 Sc (4 at 2.73, 1 at 2.82 and 2 at 2.84 Å)", "P": "2 Ru at 2.43 Å (103° apart) and 7 Sc (4 at 2.73, 1 at 2.80 and 2 at 2.86 Å)"}, "shortest_distances_of_other_pairs_Å": {"Ru–Ru": 3.72}, "lowest_mixture_of_other_formulas": [{"formula": "ScP", "space_group": "Fm-3m", "share_of_atoms": 0.5, "formation_energy_eV_per_atom": -1.693, "structure_is_from": "the Materials Project"}, {"formula": "ScRu", "space_group": "Pm-3m", "share_of_atoms": 0.5, "formation_energy_eV_per_atom": -0.559, "structure_is_from": "the Materials Project"}], "energy_above_that_mixture_meV_per_atom": 121}, "structure": {"cell": {"a": 3.787, "b": 3.724, "c": 9.941}, "sites": [["Sc", "2a", 0, 0, 0], ["Sc", "2b", 0.5, 0, 0.2816], ["Ru", "2a", 0, 0, 0.7159], ["P", "2b", 0.5, 0, 0.5634]], "relaxed_in": "r²SCAN", "before_relaxation": {"source": "a calculated one from the Alexandria database", "space_group": "Amm2", "cell": {"a": 3.821, "b": 3.713, "c": 9.949}, "sites": [["Sc", "2a", 0, 0, 0], ["Sc", "2b", 0.5, 0, 0.2823], ["Ru", "2a", 0, 0, 0.7162], ["P", "2b", 0.5, 0, 0.5628]]}}, "notes_on_the_results": {"notes": ["DFT reaches this structure both by itself and after a learned potential has taken the relaxation's first steps. No distortion of lower symmetry was looked for, except any that an order of spins or orbitals brings, so the crystal may be unstable against one.", "Through its 4 P, Sc1 shares edges with 6 Sc, and corners with 12 Sc (Sc–P–Sc 77 to 153°). Through its 3 P, Sc2 shares edges with 2 Sc, and corners with 14 Sc (Sc–P–Sc 77 to 139°). That count leaves out Ru.", "No lower state came from starting with parallel or opposed spins."]}, "run_times": {"relaxation_and_ground_state": ["The learned potential PET-MAD, first guess at the structure, which DFT may not use (4 atoms): 11 s on 4 vCPUs (AMD EPYC).", "r²SCAN single point, 12 runs: from 5 s (4 atoms, 480 k-points, light settings) to 40 s (8 atoms, 240 k-points, spin-polarised, light settings) on 4 vCPUs, summing to 2.7 min.", "r²SCAN single point (8 atoms, 270 k-points, spin-polarised, light settings): 11 s on 16 vCPUs (Intel Xeon).", "r²SCAN relaxation, 3 runs (4 atoms): from 15 s (576 k-points, spin-polarised, 8 steps) to 25 s (3,240 k-points, 6 steps) on 16 vCPUs (Intel Xeon), summing to 65 s.", "r²SCAN relaxation, 2 runs (4 atoms): 7 s (200 k-points, 4 steps) and 11 s (560 k-points, 5 steps) on 4 vCPUs (AMD EPYC).", "r²SCAN single point with band energies (4 atoms, 672 k-points, bands at 491 k-points): 12 s on 4 vCPUs (AMD EPYC).", "Together these used 34 vCPU-minutes."]}}